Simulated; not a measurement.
{"formula": "TmMgSn", "space_group": "I4/mmm", "property": "Mössbauer parameters", "of": {"nucleus": "119Sn"}, "method": {"name": "r²SCAN", "program": "our DFT code", "known_error": "In our tests its isomer shifts missed 27 measured ones by 0.12 mm/s on average, and its splittings were typically a quarter off, and too large for tin(II)."}, "notes": ["The parameters are for atoms at rest. Velocities are for the γ ray of 23.87 keV. The splitting has the sign of eQVzz, for the excited level's tabulated quadrupole moment Q of −132 mb (Stone, IAEA, INDC(NDS)-0833, 2021).", "The isomer shift is against CaSnO₃ or SnO₂, from the density at the nucleus by a straight line that is fitted to the measured shifts of 27 sites. How well it ranks similar crystals hasn't been tested. Any hyperfine field from the 4f moments of Tm is left out.", "Spin–orbit coupling is left out, which can move the gradients at and beside Sn. In our tests it moved some heavy elements' by next to nothing, and Bi's in Bi₂Se₃ by over half.", "The remaining notes are on the crystal's structure and ground state.", "Tm is calculated as trivalent, with its 4f electrons held in the core, so their moment and levels are left out. Its PAW file is pslibrary's, regenerated with an added f projector that was set by agreement with VASP.", "The ground state's values with spin–orbit coupling are our DFT code's without it, plus the changes that VASP finds in r²SCAN, since our DFT code can't add it with our PAW files that hold 4f electrons in the core."], "caution": "The crystal's structure or ground state is in some doubt; see the notes after the results.", "values": {"sites": {"Sn": {"isomer_shift_mm_per_s": 1.81, "quadrupole_splitting_mm_per_s": -0.54, "Vzz_1e21_V_per_m2": 6.48, "asymmetry": 0, "Vzz_axis": "along c (towards a neighbouring Tm)"}}}, "structure": {"cell": {"a": 4.341, "c": 15.713}, "sites": [["Tm", "4e", 0, 0, 0.1667], ["Mg", "4c", 0, 0.5, 0], ["Sn", "4e", 0, 0, 0.3627]], "relaxed_in": "r²SCAN", "starting_structure": "a calculated one from the Materials Project"}, "ground_state": {"method": "r²SCAN", "program": "our DFT code", "energy_above_hull_meV_per_atom": 0, "magnetic_order_without_4f_moments": "none"}, "notes_on_the_results": {"notes": ["By Löwdin's projections, Sn's valence shell holds 1.45 s and 3.66 p electrons, of which the p orbital along the axis of Vzz holds 1.23 electrons, and the two across it 1.22 each on average. These counts move charge from anions to cations, so they compare only between sites with like neighbours, and to about 0.03 electron. In our tests an imbalance of under 0.2 electron followed the gradient poorly. In a few test crystals an s electron was worth about +3.6 mm/s of shift, and a p electron −0.4.", "The remaining notes are on the crystal's structure and ground state.", "Learned potentials relaxed some other structures of this formula and put them higher, and DFT didn't calculate them, so one may still be lower."]}, "run_times": {"this_property": ["Our DFT code, r²SCAN single point with electric field gradients (6 atoms, 2,700 k-points): 7 s on 16 vCPUs (AMD EPYC).", "Our DFT code, r²SCAN single point with electric field gradients (6 atoms, 1,600 k-points): 19 s on 4 vCPUs (AMD EPYC).", "Our DFT code, r²SCAN single point (6 atoms, 576 k-points): 8 s on 4 vCPUs (AMD EPYC).", "Together these used 3.7 vCPU-minutes."]}}